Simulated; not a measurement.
{"formula": "Tl2VI4Br2", "space_group": "C2/m", "property": "band gap", "method": {"name": "HSE06, without phonons or spin–orbit coupling, but for the values that name the coupling", "program": "dft", "known_error": "In our tests on 44 magnetic insulators of 3d metals, HSE06 missed the measured gap, mostly an edge of absorption, by 0.7 eV on average, and was usually too wide."}, "notes": ["The least direct gap is taken within one spin.", "HSE06's band edges were sought on its k-mesh, at points where the ground state's bands lie at or near their edges, and where its own levels pointed to a narrower gap. So a place that symmetry doesn't fix is usually taken from those bands, and is only rough.", "HSE06 can hold up moments and open a false gap in a compound that is really a metal, as many with one d electron or a mixed valence are.", "That is with the moments along c, and is only an estimate, since a magnet's band edges may be other states in the two methods.", "Coordinates of k are in the reciprocal axes of the conventional cell.", "The remaining notes are on the crystal's structure and ground state.", "r²SCAN+U+rVV10 can choose the wrong magnetic order, or give one to a crystal that really has none."], "caution": "The crystal's structure or ground state is in some doubt; see the notes after the results.", "values": {"band_gap_eV": 1.12, "gap_type": "indirect", "valence_top_at": "near k = (0.29, 0, 0.29)", "conduction_bottom_at": "Γ", "least_direct_gap_eV": 1.19, "least_direct_gap_at": "near k = (0.06, 0, 0.36)", "band_gap_with_spin_orbit_eV": 1.0, "sizes_of_the_largest_moments_within_atomic_spheres_μB": {"V": 1.12}}, "structure": {"cell": {"a": 12.334, "b": 7.919, "c": 6.246, "beta": 94.46}, "sites": [["Tl", "4i", 0.3538, 0, 0.754], ["V", "2a", 0, 0, 0], ["I", "8j", 0.1081, 0.2501, 0.7899], ["Br", "4i", 0.1408, 0, 0.2835]], "relaxed_in": "r²SCAN+U+rVV10 (U = 1 eV on V)", "starting_structure": "a calculated one from the Alexandria database"}, "ground_state": {"method": "r²SCAN+U+rVV10", "program": "dft", "energy_above_hull_meV_per_atom": 98, "band_gap_eV": 0.4, "band_gap_with_spin_orbit_eV": 0.27, "magnetic_order": "ferromagnetic", "kind_of_order_is_decided_in_this_method": false}, "notes_on_the_results": {"notes": ["Both edges belong to the majority spin.", "The gap with spin–orbit coupling is HSE06's, less the 0.12 eV that the coupling takes from the gap in r²SCAN+U+rVV10 on this structure.", "The coupling changes the ground state's gap by at most a third, and on average narrows its direct gaps by under a third of the least one, so the bands are taken not to be inverted by it.", "The remaining notes are on the crystal's structure and ground state.", "The crystal's strongest bonds, judged by their lengths, formed layers before its relaxation, and now form a three-dimensional network.", "The magnetic order is undecided, since the lowest states are too close to rank with confidence."]}, "run_times": {"this_property": ["HSE06 single point with band energies (9 atoms, 36 k-points, bands at 9 k-points, spin-polarised): 71 s on 16 vCPUs (Intel Xeon)."]}}